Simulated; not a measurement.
{"formula": "KCdSnBr5", "space_group": "C2/c", "property": "relaxed structure and formation energy", "method": {"name": "r²SCAN+rVV10", "program": "dft"}, "notes": ["A learned potential took the relaxation's first steps, and DFT finished it. No distortion of lower symmetry was looked for, except any that an order of spins or orbitals brings, so the crystal may be unstable against one.", "The values with spin–orbit coupling rest on a further run, with no atom moved. All the others leave it out.", "The hull is built from a list of measured and predicted phases of these elements, in the same method. Most of those were relaxed by a learned potential and then loosely by DFT, which in a few left the potential's cell as it was.", "A label such as Br1 counts that element's sites, in the structure's order.", "The formation energy is relative to bcc K, hcp Cd, grey Sn and solid Br₂.", "Our list of phases has no other structure of this formula, so none was compared.", "The gap of a halide in r²SCAN+rVV10 is typically 25 to 35% too narrow, by our tests."], "structure": {"cell": {"a": 9.45, "b": 12.702, "c": 10.332, "beta": 113.09}, "sites": [["K", "4e", 0, 0.3541, 0.25], ["Cd", "4e", 0, 0.6817, 0.25], ["Sn", "4a", 0, 0, 0], ["Br", "4e", 0, 0.0991, 0.25], ["Br", "8f", 0.1363, 0.2091, 0.6205], ["Br", "8f", 0.1757, 0.4392, 0.9569]], "relaxed_in": "r²SCAN+rVV10", "before_relaxation": {"source": "a calculated one from the Alexandria database", "space_group": "C2/c", "cell": {"a": 9.739, "b": 12.972, "c": 10.737, "beta": 113.69}, "sites": [["K", "4e", 0, 0.3447, 0.25], ["Cd", "4e", 0, 0.6815, 0.25], ["Sn", "4a", 0, 0, 0], ["Br", "4e", 0, 0.09, 0.25], ["Br", "8f", 0.1275, 0.209, 0.6188], ["Br", "8f", 0.1766, 0.4444, 0.9432]]}}, "values": {"formation_energy_eV_per_atom": -1.143, "energy_above_hull_meV_per_atom": 77, "cohesive_energy_eV_per_atom": 2.78, "band_gap_eV": 2.55, "gap_is_direct": false, "least_direct_gap_eV": 2.7, "density_g_per_cm3": 3.9, "volume_Å3_per_atom": 35.65, "magnetic_order": "none", "formation_energy_with_spin_orbit_eV_per_atom": -1.137, "band_gap_with_spin_orbit_eV": 2.49, "least_direct_gap_with_spin_orbit_eV": 2.65, "dimensions_of_bonding": 3, "is_polar": false, "nearest_neighbours_Å": {"Cd–Br": 2.59, "Sn–Br": 2.87, "K–Br": 3.24}, "neighbours": {"K": "9 Br (5 at 3.24 to 3.38 and 4 at 3.98 to 4.13 Å)", "Cd": "4 Br (2 at 2.59 and 2 at 2.63 Å) [CdBr₄ tetrahedron, angles 100 to 117°]", "Sn": "6 Br (2 at 2.87, 2 at 3.00 and 2 at 3.02 Å) [SnBr₆ octahedron, angles 80 to 100°]", "Br1": "2 Sn at 2.87 Å (128° apart) and 1 K at 3.24 Å", "Br2": "1 Cd at 2.59 Å, 1 Sn at 3.00 Å and 2 K at 3.26 and 3.98 Å", "Br3": "1 Cd at 2.63 Å, 1 Sn at 3.02 Å and 2 K at 3.38 and 4.13 Å"}, "lowest_mixture_of_other_formulas": [{"formula": "KSn2Br5", "space_group": "I4/mcm", "share_of_atoms": 0.5, "formation_energy_eV_per_atom": -1.143, "structure_is_from": "the Materials Project"}, {"formula": "KCdBr3", "space_group": "Pnma", "share_of_atoms": 0.312, "formation_energy_eV_per_atom": -1.446, "structure_is_by_analogy": true}, {"formula": "CdBr2", "space_group": "P6_3mc", "share_of_atoms": 0.188, "formation_energy_eV_per_atom": -1.048, "structure_is_from": "the Materials Project"}], "energy_above_that_mixture_meV_per_atom": 77}, "notes_on_the_results": {"notes": ["Through its 4 Br, Cd shares corners with 4 Sn. Through its 6 Br, Sn shares corners with 4 Cd and 2 Sn (Sn–Br–Sn 128°). That count leaves out K.", "No moments survive from a start with parallel spins.", "The band gap is indirect, from the zone-boundary point k = (0, 1, 0) to Γ. The least direct gap lies at the zone-boundary point k = (0.5, 0.5, 0). Here k is in the reciprocal axes of the conventional cell."], "on_the_method": {"known_error": "On compounds with a large volume per atom in our tests, it missed measured formation enthalpies by 0.06 eV per atom and volumes by 1.7% on average. Its competing phases and elements may have used any of our builds. Put on one zero, their energies agreed within 0.13 meV per atom in nine of ten, but about one magnetic run in fifty ended in another state."}}, "run_times": {"relaxation_and_ground_state": ["The learned potential PET-MAD, first guess at the structure, which DFT may not use (16 atoms): 12 s on 4 vCPUs (AMD EPYC).", "r²SCAN+rVV10 single point (16 atoms, 18 k-points, spin-polarised): 9 s on 16 vCPUs (Intel Xeon).", "r²SCAN+rVV10 single point (16 atoms, 12 k-points): 8 s on 4 vCPUs (Intel Xeon).", "r²SCAN+rVV10 relaxation, 2 runs (16 atoms): 10 s (18 k-points, 6 steps) and 17 s (84 k-points, 2 steps) on 16 vCPUs (Intel Xeon).", "r²SCAN+rVV10 single point with band energies, 2 runs (16 atoms, 3×3×3 k-mesh): 15 s (bands at 42 k-points) and 19 s (bands at 55 k-points) on 16 vCPUs (Intel Xeon).", "r²SCAN+rVV10+SOC single point with band energies (16 atoms, 12 k-points, bands at 11 k-points): 21 s on 16 vCPUs (Intel Xeon).", "Together these used 26 vCPU-minutes."]}}